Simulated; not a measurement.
{"formula": "CoV3(PO4)6", "space_group": "P1", "property": "band gap and magnetic moments under pressure", "method": {"name": "r²SCAN+U (U = 2.3 eV on Co and 1 eV on V), from cells of slightly less and more volume with the shape and atoms relaxed, at 0 K", "program": "dft", "known_error": "In our tests of r²SCAN on nine mostly stiff crystals without moments, the gap's dE/d ln V was on average 1.0 eV from the measured one and its dE/dP 7 meV per GPa, though a soft crystal's error per GPa can be many times that, and those tests say nothing of a magnet's slopes."}, "notes": ["The remaining notes are on the crystal's structure and ground state.", "In our tests on oxides, the gap in r²SCAN with a U missed measured ones by 0.5 eV on average, and was about as often too wide as too narrow.", "r²SCAN+U can choose the wrong magnetic order, or give one to a crystal that really has none.", "With a U, an order of the d orbitals can distort a crystal far more than it really does."], "caution": "Some of these results are doubtful; see the notes after them.", "structure": {"cell": {"a": 8.278, "b": 8.296, "c": 8.602, "alpha": 90.29, "beta": 118.54, "gamma": 119.84}, "sites": [["Co", "1a", 0, 0, 0], ["V", "1a", 0.4327, 0.7184, 0.1492], ["V", "1a", 0.4426, 0.2241, 0.6615], ["V", "1a", 0.9951, 0.4992, 0.4933], ["P", "1a", 0.2097, 0.827, 0.3224], ["P", "1a", 0.2241, 0.8933, 0.8285], ["P", "1a", 0.4943, 0.6087, 0.8259], ["P", "1a", 0.499, 0.3895, 0.323], ["P", "1a", 0.9363, 0.1126, 0.322], ["P", "1a", 0.9376, 0.3344, 0.8248], ["O", "1a", 0.0292, 0.831, 0.1606], ["O", "1a", 0.0497, 0.8794, 0.8534], ["O", "1a", 0.0969, 0.6293, 0.3565], ["O", "1a", 0.1092, 0.7381, 0.6478], ["O", "1a", 0.1216, 0.5282, 0.9887], ["O", "1a", 0.1448, 0.1576, 0.5031], ["O", "1a", 0.2673, 0.5339, 0.6476], ["O", "1a", 0.3291, 0.2031, 0.1633], ["O", "1a", 0.3506, 0.995, 0.5032], ["O", "1a", 0.3589, 0.0931, 0.8062], ["O", "1a", 0.3783, 0.8299, 0.2862], ["O", "1a", 0.3981, 0.8766, 0.9935], ["O", "1a", 0.4591, 0.5548, 0.2874], ["O", "1a", 0.472, 0.6033, 0.9941], ["O", "1a", 0.5162, 0.3654, 0.5058], ["O", "1a", 0.5362, 0.4494, 0.8069], ["O", "1a", 0.671, 0.8043, 0.8425], ["O", "1a", 0.7176, 0.2739, 0.8073], ["O", "1a", 0.7286, 0.4719, 0.3519], ["O", "1a", 0.736, 0.9111, 0.2895], ["O", "1a", 0.8859, 0.2634, 0.3477], ["O", "1a", 0.9045, 0.3747, 0.6417], ["O", "1a", 0.9592, 0.1223, 0.1583], ["O", "1a", 0.9756, 0.1761, 0.8466]], "relaxed_in": "r²SCAN+U (U = 2.3 eV on Co and 1 eV on V)", "starting_structure": "a calculated one from the Materials Project"}, "values": {"gap_slope_with_pressure_meV_per_GPa": 12.5, "gap_slope_with_log_volume_eV": -0.78, "least_direct_gap_slope_with_log_volume_eV": -0.57, "log_moment_slope_with_log_volume": 0.06, "hydrostatic_bulk_modulus_GPa": 62.0}, "ground_state": {"method": "r²SCAN+U", "program": "dft", "energy_above_hull_meV_per_atom": 38, "band_gap_eV": 1.55, "magnetic_order": "ferromagnetic", "kind_of_order_is_decided_in_this_method": false}, "notes_on_the_results": {"notes": ["With 2% less and more volume (steps of 0.02 in ln V), and the shape and atoms relaxed, in the same magnetic order, the pressure changes by +1.28 and −1.20 GPa, which is a bulk modulus of 62.0 GPa. Each 1% of volume changes a by 0.32%, b by 0.33% and c by 0.32%, and the angles too.", "The r²SCAN+U gap changes by +14 meV when squeezed and by −18 meV when stretched, so dE/d ln V is −0.78 eV and dE/dP is 12.5 meV per GPa.", "The least direct gap changes by +11 meV when squeezed and by −12 meV when stretched, so its dE/d ln V is −0.57 eV and its dE/dP is 9.2 meV per GPa.", "The integral of the spin density's size, which is 0.12 μB per atom, changes by −0.11% when squeezed and by +0.11% when stretched, so d ln m/d ln V is 0.06. The net moment doesn't change.", "A slope of under 1 eV in the volume is within the method's error, so even its sign is unsure.", "The remaining notes are on the crystal's structure and ground state.", "The crystal's relaxation began in space group R3 with 34 atoms in the primitive cell, and didn't keep that symmetry.", "The magnetic order is undecided, since the lowest states are too close to rank with confidence. The spins lie 8.3 Å or more apart and hardly couple, so they would be paramagnetic at all but the lowest temperatures."]}, "run_times": {"this_property": ["r²SCAN+U relaxation in a fixed cell, 11 runs (34 atoms, 5×5×5 k-mesh, spin-polarised): from 4.0 min (1 step) to 23 min (7 steps) on 16 vCPUs (Intel Xeon), summing to 2.6 h.", "r²SCAN+U single point with band energies, 3 runs (34 atoms, 5×5×5 k-mesh, bands at 53 k-points, spin-polarised): 2.1 to 4.3 min each on 16 vCPUs (Intel Xeon), summing to 9.6 min.", "Together these used 45 vCPU-hours."]}}